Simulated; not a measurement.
{"formula": "Y2MgPt2", "space_group": "P4/mbm", "property": "optical response and colour of a metal", "method": {"name": "r²SCAN", "program": "dft", "known_error": "In our tests on 21 metals, its reflectance near 633 nm missed the measured one by 4 percentage points in the median, but by 19 to 28 in copper, TiN and AuAl₂, and in an earlier test by 38 in VN."}, "notes": ["The spectrum is that of independent particles, without local fields or spin–orbit coupling. The free electrons' damping isn't calculated, but taken as 0.1 eV. The transitions between bands are smeared by 0.1 eV, and their lifetimes, which would smooth peaks and dips, are left out.", "A reflectance is a flat surface's at normal incidence, and the colour is that of its mirror reflection in daylight. They and ε are means over polarisations. The film is free-standing and has that mean ε, and the sunlight is AM1.5G. The sphere is far smaller than the wavelength, and a value for a range is a mean over photon energy. The dip is the lowest clear local minimum from 390 to 750 nm, and its place is only rough.", "The lowest plasmon is taken as the first energy at which ε₁ rises through zero with an ε₂ under 2, or under 5 if that zero is sharp. The strongest peak of energy loss can lie far higher. Over 8 eV ε₁ often grazes zero, so the plasmon can be many eV wide, and another zero could have counted. Its energy hasn't been tested against measurement."], "structure": {"cell": {"a": 7.606, "c": 3.812}, "sites": [["Y", "4g", 0.1648, 0.6648, 0], ["Mg", "2b", 0, 0, 0.5], ["Pt", "4h", 0.363, 0.863, 0.5]], "relaxed_in": "r²SCAN", "starting_structure": "a calculated one from the Open Quantum Materials Database"}, "values": {"unscreened_plasma_energy_of_free_electrons_eV": 4.05, "least_unscreened_plasma_energy_over_polarisations_eV": 3.38, "polarisation_of_plasmon_and_onset": "across c", "lowest_plasmon_eV": 11.74, "interband_onset_eV": null, "reflectance_percent": {"450 nm": 44, "550 nm": 49, "633 nm": 61, "650 nm": 62}, "permittivity_at_633_nm": {"ε1": -7.4, "ε2": 14}, "dip_in_reflectance": {"wavelength_nm": 460, "reflectance_percent": 43}, "interband_ε2": {"0.5 eV": 73, "0.75 eV": 46, "1 eV": 37, "1.25 eV": 31, "1.5 eV": 22, "2 eV": 12, "3 eV": 13, "5 eV": 5.4}, "plasmonic_quality_−ε1/ε2_at_633_nm": 0.55, "colour_CIELAB": {"L*": 77, "a*": 6, "b*": 7, "C*": 9}, "sunlight_absorbed_by_an_opaque_piece_percent": 39, "daylight_through_a_10_nm_film_percent": 36, "width_of_hyperbolic_range_eV": 0.0, "absorption_of_a_small_sphere_in_water_um2_per_um3": {"400 to 700 nm": 21, "700 to 1350 nm": 5.2}, "mean_interband_ε2_from_800_to_2500_nm": 39}, "ground_state": {"method": "r²SCAN", "program": "dft", "energy_above_hull_meV_per_atom": 42, "magnetic_order": "none"}, "notes_on_the_results": {"notes": ["The free electrons' plasma energy is 4.05 eV (4.3 across c and 3.4 along c). The plasmon is given for light polarised across c, where the crystal conducts best. With the transitions between bands, the lowest plasmon lies at 11.74 eV, where that polarisation's ε₁ rises through zero and ε₂, with the free electrons' part, is 1.2.", "For light polarised across c, the ε₂ of the transitions between bands is already over 1 at 0.3 eV, the lowest energy that is looked at, so no onset is given. A clear window, in which it stays under 1 just above the plasmon, is looked for only where the plasmon lies under 5 eV.", "The absorption of a small sphere of it in water has no strong, clear peak between 0.5 and 5 eV, but rises to 88 μm² per μm³ by 5 eV. The sphere's plasmon needs ε₁ near −3.5 and a small ε₂.", "From 2.61 eV to 3.03 eV, ε₁ is negative for one polarisation and positive for another, and that is the widest of several such stretches. But to count as hyperbolic it has to be larger in size than ε₂ in both, and no such range is 0.05 eV wide. Within that stretch it comes nearest at 2.94 eV, where ε is −1.2 + 12i across c and 1.4 + 13i along c."]}, "run_times": {"this_property": ["r²SCAN single point with independent-particle optics (10 atoms, 256 k-points, 173 bands, k·p interpolation between the k-points): 1.8 min on 4 vCPUs (AMD EPYC)."]}}